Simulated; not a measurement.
{"formula": "Pb2MnO4", "space_group": "P-42_1c", "property": "relaxed structure and ground state", "method": {"name": "r²SCAN", "program": "dft", "spin_orbit_shift_from": {"band gap": "r²SCAN+SOC", "formation energy": "r²SCAN+SOC"}, "in_general": "The crystal is relaxed with density functional theory in a plane-wave PAW code, using r²SCAN, a meta-GGA functional, with spin. DFT starts from a learned potential's guess (PET-MAD or PET-OMat) where that lies near the starting structure, and from the starting structure too where the guess goes far. A few collinear magnetic orders are tried wherever a moment survives, and the relaxation keeps the starting symmetry unless such an order lowers it. All this is at 0 K, for perfectly ordered crystals, without zero-point energy, spin–orbit coupling, a Hubbard U or long-range dispersion forces."}, "caution": "Some of these results are doubtful; see the notes after them.", "structure": {"cell": {"a": 12.886, "c": 5.128}, "sites": [["Pb", "8e", 0.0024, 0.3293, 0.2057], ["Pb", "8e", 0.0775, 0.1243, 0.7557], ["Mn", "8e", 0.1961, 0.7729, 0.762], ["O", "8e", 0.0609, 0.7736, 0.8982], ["O", "8e", 0.0867, 0.188, 0.3432], ["O", "8e", 0.1443, 0.7223, 0.4359], ["O", "8e", 0.1743, 0.2576, 0.9243]], "relaxed_in": "r²SCAN", "starting_structure": "a measured one from the Crystallography Open Database", "before_relaxation": {"space_group": "P-42_1c", "cell": {"a": 12.773, "c": 5.142}, "sites": [["Pb", "8e", 0.007, 0.3308, 0.2039], ["Pb", "8e", 0.0776, 0.1221, 0.7563], ["Mn", "8e", 0.1959, 0.7719, 0.7633], ["O", "8e", 0.055, 0.772, 0.928], ["O", "8e", 0.082, 0.186, 0.38], ["O", "8e", 0.138, 0.713, 0.445], ["O", "8e", 0.165, 0.251, 0.945]]}}, "values": {"volume_Å3_per_atom": 15.21, "density_g_per_cm3": 8.32, "formation_energy_eV_per_atom": -1.615, "cohesive_energy_eV_per_atom": 4.5, "band_gap_eV": 1.76, "least_direct_gap_eV": 1.87, "formation_energy_with_spin_orbit_eV_per_atom": -1.542, "band_gap_with_spin_orbit_eV": 1.72, "magnetic_order": "antiferromagnetic", "net_spin_moment_μB_per_formula_unit": 0.0, "largest_atomic_spin_moment_μB": 2.46}, "measured": ["Measured at an unlisted temperature: a = 12.773 Å and c = 5.142 Å (Teichert and Müller-Buschbaum, Zeitschrift für anorganische und allgemeine Chemie, 1991; COD 2002499). The relaxed volume is 1.5% larger. In the measured cell, the relaxed fractional coordinates put every atom within 0.20 Å of its measured place. One Pb atom's 3 nearest O in the measured crystal lie at a mean of 2.22 Å, and in the relaxed one the same atoms lie at a mean of 2.30 Å. One Mn atom's 6 nearest O in the measured crystal lie at a mean of 1.97 Å, and in the relaxed one the same atoms lie at a mean of 1.91 Å. Either the calculation or the measurement may be at fault, since published coordinates are often much less sure than the cell."], "notes_on_the_results": {"notes": ["Relaxed Pb₂MnO₄: space group P-42_1c, 56 atoms in the primitive cell, 15.21 Å³ per atom, 8.32 g/cm³", "Neighbours: Pb1 has 4 O (3 at 2.22 to 2.33 and 1 at 2.80 Å) [PbO₃ trigonal pyramid; 2 more O at 3.23 to 3.29 Å]. Pb2 has 5 O (3 at 2.27 to 2.33 and 2 at 2.74 to 2.77 Å) [2 more O at 3.11 to 3.12 Å]. Mn has 6 O at 1.88 to 1.93 Å [MnO₆ octahedron, angles 80 to 100°]. O1 has 1 Mn at 1.88 Å and 3 Pb (1 at 2.22, 1 at 2.33 and 1 at 2.74 Å). O2 has 1 Mn at 1.89 Å and 2 Pb at 2.23 and 2.27 Å. O3 and O4 have 2 Mn at 1.91 to 1.93 Å (99 to 100° apart) and 2 Pb (1 at 2.29 to 2.33 and 1 at 2.77 to 2.80 Å). The shortest Mn–Mn distance is 2.92 Å, Pb–Mn 3.27 Å and Pb–Pb 3.64 Å.", "DFT ends in this structure both from the starting structure and from a learned potential's guess.", "Formation energy: −1.615 eV per atom, from fcc Pb (space group Fm-3m), antiferromagnetic δ-Mn (space group Im-3m, lower in r²SCAN than its usual form) and O₂ molecules.", "Magnetism: undecided, since the lowest states are too close to rank with confidence. One has a net moment of 0.7 μB per formula unit, and the results here are for another, which is antiferromagnetic, with no net moment. Spins are opposed in all of the Mn–Mn pairs at 2.92 Å. The spins form alternating (001) layers, 2.6 Å apart. The moments within atomic spheres, whose radii are about 0.4 of each atom's shortest bond and so grow with it, are Mn ±2.46 μB.", "This is the lowest state found from 29 collinear starts. On the structure relaxed from parallel spins, rougher runs with fewer k-points give the states these energies in meV per Mn, by the share of Mn–Mn pairs that are opposed: half at 2.92 Å and half at 5.99 Å, −3.0; none at 2.92 Å and half at 5.99 Å, −2.9; 1/4 at 2.92 Å and half at 5.99 Å, −2.7; half at 2.92 Å and 3/4 at 5.99 Å, −2.6; all at 2.92 Å and half at 5.99 Å, −2.6; this order (all at 2.92 Å and all at 5.99 Å), −2.5; parallel, 0. With each relaxed and with the full k-points, this state lies 3.2 meV per Mn below parallel spins. The order that is lowest in the list has no final run to set against this one, so the pattern of the opposed spins is in doubt. The list leaves out further states, from −2.5 up.", "Band gap (r²SCAN): 1.76 eV, indirect, from Γ to a point near k = (0, 0, 0.39). The least direct gap is 1.87 eV, at a point near k = (0, 0, 0.34). Here k is in the reciprocal axes of the conventional cell.", "Band gap in r²SCAN, with spin–orbit coupling: 1.72 eV, against 1.76 eV without it.", "Spin moments in μB with the coupling (and without it, on the same k-mesh), given without their signs, and started from the ground state's own along c: Mn 2.46 (2.46). Orbital moments aren't counted.", "In r²SCAN the coupling raises the formation energy by 0.073 eV per atom, to −1.542."], "on_the_method": {"caveats": ["The order that is lowest in the list has no final run to set against this one, so the pattern of the opposed spins is in doubt."]}}, "run_times": {"this_calculation": ["The learned potential PET-OMat, first guess at the structure, which DFT may not use (56 atoms): 12 s on 4 vCPUs (AMD EPYC).", "r²SCAN single point, 33 runs (spin-polarised): from 16 s to 2.2 min (both of those: 56 atoms, 8 k-points, light settings) on 16 vCPUs, summing to 20 min.", "r²SCAN single point, 2 runs (56 atoms, 8 k-points, light settings): 53 s and 96 s (spin-polarised) on 4 vCPUs (Intel Xeon).", "r²SCAN relaxation, 4 runs (56 atoms, 12 k-points, spin-polarised): from 54 s to 2.4 min (both of those: 5 steps) on 16 vCPUs, summing to 5.7 min.", "r²SCAN single point with band energies, 3 runs (56 atoms, 40 k-points, spin-polarised): from 2.0 min (bands at 21 k-points) to 3.5 min (bands at 18 k-points) on 16 vCPUs, summing to 8.7 min.", "r²SCAN+SOC single point with band energies (56 atoms, 8 k-points, bands at 13 k-points): 22 min on 16 vCPUs (Intel Xeon).", "Together these used 15 vCPU-hours."]}}